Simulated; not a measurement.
{"formula": "InAlCl4", "space_group": "Pnma", "property": "surface energy and band edges", "of": {"face": "(0 0 1)", "termination": "2 Cl, with In at 0.92 Å, Al at 1.27 Å and Cl at 2.40 Å beneath it as cut"}, "method": {"name": "r²SCAN+rVV10 on a slab, with HSE06 for the band edges that are marked so", "program": "dft", "known_error": "In our tests on ten faces, ionisation energies were on average 0.4 eV off in HSE06 and 0.8 in r²SCAN, and up to 1.1 and 1.7 too low (MgO), and seven faces' affinities 0.3 and 0.4 eV off on average, and up to 0.9 and 1.2; the surface energy is untested."}, "notes": ["The cut isn't flat, but goes round some atoms.", "The cut breaks 8.2 In–Cl (3.19 to 3.34 Å) bonds per nm², for the two new faces together.", "The slab is bare and stoichiometric. A learned potential (PET-OMat) chose its cut and starting positions, from which r²SCAN+rVV10 relaxed it, with its middle held. A reconstruction may have been missed.", "The remaining notes are on the crystal's structure and ground state.", "The gap of a halide in r²SCAN+rVV10 is typically 25 to 35% too narrow, by our tests."], "caution": "The crystal's structure or ground state is in some doubt; see the notes after the results.", "values": {"surface_energy_J_per_m2": 0.16, "ionisation_energy_eV": 6.68, "electron_affinity_eV": 2.44, "ionisation_energy_hse06_eV": 7.03, "electron_affinity_hse06_eV": 2.19, "gap_at_face_eV": 4.24, "tensile_surface_stress_averaged_over_directions_N_per_m": 0.1, "outer_atoms_move_out_from_slab_middle_A": {"Cl": -0.13}}, "structure": {"cell": {"a": 10.509, "b": 6.948, "c": 9.265}, "sites": [["In", "4c", 0.2013, 0.25, 0.2249], ["Al", "4c", 0.0667, 0.25, 0.6874], ["Cl", "4c", 0.2406, 0.25, 0.566], ["Cl", "4c", 0.4014, 0.25, 0.9473], ["Cl", "8d", 0.0667, 0.0011, 0.8247]], "relaxed_in": "r²SCAN+rVV10", "starting_structure": "a measured one from the Crystallography Open Database", "slab": {"atoms": 72, "thickness_A": 27.8, "surface_cell": {"a": 6.95, "b": 10.51, "gamma": 90.0}}}, "ground_state": {"method": "r²SCAN+rVV10", "program": "dft", "energy_above_hull_meV_per_atom": 0, "magnetic_order": "none"}, "notes_on_the_results": {"notes": ["Another cut of this face gives 0.15 J/m².", "The remaining notes are on the crystal's structure and ground state.", "Its volume ends 5% smaller than in the measured structure from which it began, which is beyond the usual error."]}, "run_times": {"this_property": ["The learned potential PET-OMat, first guess at the structure, which DFT may not use (24 atoms): 12 s on 4 vCPUs (Intel Xeon).", "The learned potential PET-OMat, screening and relaxations of candidate slabs, 4 runs: from 2.1 min (at most 128 atoms, 1 face) to 9.6 min (at most 128 atoms, 12 faces) on 16 vCPUs, summing to 18 min.", "r²SCAN+rVV10 relaxation in a fixed cell, 9 runs (cell with vacuum): from 18 s (48 atoms, 6 k-points, 6 steps) to 3.1 min (120 atoms, 2 k-points, 8 steps) on 16 vCPUs, summing to 9.9 min.", "r²SCAN+rVV10 single point, 14 runs: from 12 s (24 atoms, 36 k-points) to 1.8 min (120 atoms, 6 k-points, cell with vacuum) on 16 vCPUs, summing to 8.1 min.", "r²SCAN+rVV10 single point, 2 runs (24 atoms): 29 s (3×3×3 k-mesh) and 54 s (18 k-points) on 4 vCPUs (Intel Xeon).", "r²SCAN+rVV10 single point with band energies, 4 runs (cell with vacuum): from 62 s (72 atoms, 6 k-points, bands at 14 k-points) to 4.0 min (120 atoms, 6 k-points, bands at 12 k-points) on 16 vCPUs, summing to 8.3 min.", "r²SCAN+rVV10 single point with band energies (24 atoms, 12 k-points, bands at 1 k-point): 26 s on 4 vCPUs (Intel Xeon).", "HSE06 single point with band energies (24 atoms, 12 k-points, bands at 2 k-points): 13 s on 32 vCPUs (AMD EPYC).", "HSE06 single point, 4 runs (cell with vacuum): from 61 s (48 atoms, 4 k-points) to 2.1 min (72 atoms, 2 k-points) on 16 vCPUs (Intel Xeon), summing to 6.4 min.", "Together these used 14 vCPU-hours.", "These runs were for 5 cuts of its faces together."]}}